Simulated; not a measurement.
{"formula": "AgMnBr5", "space_group": "P1", "property": "magnetic ground state among collinear orders", "method": {"name": "r²SCAN+U+rVV10 (U = 1.7 eV on Mn)", "program": "dft", "known_error": "On oxides and halides with a U in our tests, it told rightly whether a magnet has a net moment or is an antiferromagnet in 158 of 184, missed measured ordered moments by 0.3 μB on average, and gave an order to 10 of 11 that really have none. Its competing phases and elements may have used any of our builds. Put on one zero, their energies agreed within 0.13 meV per atom in nine of ten, but about one magnetic run in fifty ended in another state."}, "notes": ["The moments are spins alone, and a site's is that within a sphere whose radius is about 0.4 of its atom's shortest bond.", "A label such as Ag2 counts that element's sites, in the structure's order.", "In our tests on five chlorides and bromides, the gap in r²SCAN with a U was up to 1.5 eV too narrow."], "caution": "Some of these results are doubtful; see the notes after them.", "structure": {"cell": {"a": 6.351, "b": 6.81, "c": 10.639, "alpha": 108.65, "beta": 97.11, "gamma": 105.13}, "sites": [["Ag", "1a", 0, 0, 0], ["Ag", "1a", 0.2639, 0.0592, 0.4532], ["Mn", "1a", 0.5815, 0.0018, 0.7652], ["Mn", "1a", 0.6688, 0.9974, 0.2468], ["Br", "1a", 0.027, 0.2557, 0.2459], ["Br", "1a", 0.2875, 0.7667, 0.2279], ["Br", "1a", 0.3, 0.6893, 0.5911], ["Br", "1a", 0.3937, 0.253, 0.715], ["Br", "1a", 0.4386, 0.0543, 0.9952], ["Br", "1a", 0.6125, 0.3159, 0.4124], ["Br", "1a", 0.7201, 0.6925, 0.0716], ["Br", "1a", 0.817, 0.7581, 0.7518], ["Br", "1a", 0.8487, 0.8941, 0.4471], ["Br", "1a", 0.9309, 0.3073, 0.8872]], "relaxed_in": "r²SCAN+U+rVV10 (U = 1.7 eV on Mn)", "starting_structure": "a calculated one from the Alexandria database"}, "values": {"magnetic_order": "antiferromagnetic", "kind_of_order_is_decided_in_this_method": true, "net_moment_μB_per_formula_unit": 0.0, "site_moments_μB": {"Ag2": [0.25, -0.25], "Ag1": [0.23, -0.23], "Mn2": [3.96, -3.96], "Mn1": [3.95, -3.95], "Br9": [0.08, -0.08], "Br4": [0.16, -0.16], "Br8": [0.2, -0.2], "Br2": [0.14, -0.14], "Br6": [0.16, -0.16], "Br3": [0.12, -0.12], "Br10": [0.1, -0.1]}, "list_of_orders": [{"order": "the ground state's order (spins opposed in all of the Mn1–Mn2 pairs at 5.10 Å, none at 5.60 Å, none of the Mn2–Mn2 pairs at 6.35 Å and none at 6.81 Å)", "energy_meV_per_magnetic_atom": -11.0}, {"order": "parallel spins, with some smaller moments reversed", "energy_meV_per_magnetic_atom": 0}, {"order": "spins opposed in all of the Mn1–Mn2 pairs at 5.10 Å, none at 5.60 Å, all of the Mn2–Mn2 pairs at 6.35 Å and none at 6.81 Å", "energy_meV_per_magnetic_atom": 0.4}]}, "ground_state": {"method": "r²SCAN+U+rVV10", "program": "dft", "energy_above_hull_meV_per_atom": 117}, "notes_on_the_results": {"notes": ["By their coarse meshes of k-points, the list's energies can be several meV off.", "The crystal's relaxation began in space group C2/c with 14 atoms in the primitive cell, and didn't keep that symmetry.", "Spins are opposed in all of the Mn1–Mn2 pairs at 5.10 Å and in none at 5.60 Å. The spins form (001) layers 4.7 to 5.1 Å apart, two up and two down.", "This is the lowest state found from 24 collinear starts. The list's distances and energies, per Mn, are from rougher runs with fewer k-points, on one structure close to the final one. With the two compared states relaxed and with the full k-points, this state lies 10.1 meV per Mn below parallel spins. The list leaves out further states, from +2.2 up.", "Parallel spins gain 17.0 meV per Mn by a distortion that changes the crystal's symmetry, to which an opposed order led, and the comparison allows for that.", "The electrons with a U may settle in several states, and this is the lowest that a search found in this cell."]}}